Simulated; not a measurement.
{"formula": "Te", "space_group": "P6_3mc", "property": "refractive index and optical absorption", "method": {"name": "r²SCAN+rVV10 by independent particles, moved to HSE06's gap, without excitons, local fields, phonons or spin–orbit coupling", "program": "dft", "known_error": "In our test on PbTe, whose gap spin–orbit coupling nearly closes, this method falsely made it a solar cell of 28% efficiency."}, "notes": ["Local fields would lower the index and the absorption most for light polarised perpendicular to its layers. In our tests on four layered semiconductors, that index less the one within the layers was 0.2 to 0.6 too high, so a large birefringence may be half the real one, and a small one many times too small or of the wrong sign.", "The remaining notes are on the crystal's structure and ground state.", "The ground state's two gaps alone don't show whether spin–orbit coupling has inverted the bands."], "caution": "Some of these results are doubtful; see the notes after them.", "values": {"refractive_index_at_long_wavelengths": 6.53, "electronic_permittivity": 42.7, "refractive_index_at_589_nm": 4.24, "refractive_index_at_589_nm_by_polarisation": {"across c": 3.89, "along c": 4.86}, "birefringence_at_long_wavelengths": 0.112, "birefringence_at_589_nm": 0.962, "abbe_number": null, "onset_of_direct_absorption_at_1_per_μm_eV": 0.61, "onset_above_band_gap_eV": 0.25, "onset_of_direct_absorption_at_10_per_μm_eV": 0.81, "direct_absorption_at_589_nm_per_μm": 140, "efficiency_of_an_ideal_solar_cell_0.5_μm_thick_by_direct_absorption_percent": 7.4}, "measured": ["Measured on Te (P3221): electronic permittivity 36 (along c, handbook value).", "Measured on Te (phase not stated): electronic permittivity 23 (single crystal, in the basal plane, wavelength 7-20 um).", "Measured on Te (trigonal, P3121): electronic permittivity 39 (along c).", "Measured on Te (trigonal, P3121): refractive index 4.8 (polycrystal, extrapolated to infinite wavelength).", "Measured on Te (P3121): refractive index 4.796 (single crystal, at 10000 nm, in the basal plane, 298 K).", "Measured on Te (P3221): refractive index 6.2 (single crystal, at 8000 nm, along c).", "Measured on Te (P3121): refractive index 4.8 (single crystal, at 10600 nm, light polarisation listed as parallel, [100] acoustic wave).", "Measured on Te (P3121): refractive index 4.86 (single crystal, at 5300 nm, in the basal plane, 293 K).", "Measured on Te (P3121): refractive index 6.246 (at 10000 nm, along c, 295 K).", "Measured on Te (P3121): refractive index 4.9 (single crystal, at 4000 nm, in the basal plane).", "Measured on Te (P3121): refractive index 6.3 (along c, below the absorption edge).", "Measured on Te (P3121): size of the birefringence 1.45 (single crystal)."], "structure": {"cell": {"a": 4.197, "c": 13.209}, "sites": [["Te", "2a", 0, 0, 0], ["Te", "2b", "1/3", "2/3", 0.1393], ["Te", "2b", "1/3", "2/3", 0.7782]], "relaxed_in": "r²SCAN+rVV10", "starting_structure": "a calculated one from the Open Quantum Materials Database"}, "ground_state": {"method": "r²SCAN+rVV10", "program": "dft", "energy_above_hull_meV_per_atom": 82, "magnetic_order": "none"}, "notes_on_the_results": {"notes": ["Spin–orbit coupling takes much of HSE06's gap, so this spectrum, which lacks it, may be far from the real one.", "Every transition is moved up by 0.12 eV, which makes the least direct gap 0.37 eV, as in HSE06. That is also its band gap.", "The transition across r²SCAN+rVV10's least direct gap, at Γ, is allowed: its Kane energy 2|p|²/m is 1.39 eV, as a mean over polarisations (0.00 across c and 4.2 along c).", "Up to 7 eV, the mean ε₂, smoothed by 0.1 eV, has peaks of 75 at 1.8 eV and 2.5 at 5.4 eV.", "Light of 589 nm lies above the direct gap, so the index there is the real part of a complex one, which we haven't tested and which can change fast with the wavelength. The mean index doesn't rise from 656 nm to 486, where it is 6.27 and 2.60, so it has no Abbe number.", "Sunlight (AM1.5G) offers 67.4 mA/cm² above the band gap of 0.37 eV, of which a film 500 nm thick on a mirror, with no reflection at its front, absorbs 63.3. With only the radiative loss of a perfect absorber with that gap, a film's efficiency would be 7.4%.", "Spin–orbit coupling, which is left out, narrows the least direct gap by 0.16 eV, and may move the onsets by as much. A solar cell's efficiency could be far from this one.", "Spin–orbit coupling may invert these bands, which would make this spectrum's edge false.", "The onsets share the error of HSE06's gap. In our tests on 27 semiconductors to which it gave under 1 eV, HSE06 missed the measured gap by 0.2 eV on average.", "The remaining notes are on the crystal's structure and ground state.", "The crystal lies 82 meV per atom above another structure of this formula, a measured one (COD 9008580) in space group P3_221, whose strongest bonds, judged by their lengths, form chains.", "In r²SCAN+rVV10, a gap as narrow as this crystal's is often half the real one, or less."]}, "run_times": {"this_property": ["HSE06 single point with band energies, 3 runs (6 atoms, 98 k-points): from 36 s (bands at 5 k-points) to 51 s (bands at 3 k-points) on 16 vCPUs (AMD EPYC), summing to 2.1 min.", "r²SCAN+rVV10 single point with independent-particle optics (6 atoms, 243 k-points, 84 bands, k·p interpolation between the k-points): 55 s on 4 vCPUs (Intel Xeon).", "r²SCAN+rVV10 single point with independent-particle optics (6 atoms, 243 k-points, 1 k-point for the optics, 9 empty bands): 34 s on 4 vCPUs (Intel Xeon).", "Together these used 39 vCPU-minutes."]}}